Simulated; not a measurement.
{"series": "Single impacts of Cl at 25 eV on bare Si(100), with buckled dimers (p(2×2)), after adding 13.5 F per nm², along the normal", "what_changes": "the aim", "about": "These values are gathered from the members' own records, and the series may have further members that aren't given here. A pair of members is compared in the methods that have both. The methods disagree on it if two put it in opposite orders, each by more than any stated margin, and it's otherwise too close to tell if one is within that margin. Signs are counted likewise. A percentage is null where the mean size is within the margin. Agreement between methods doesn't show that they're right.", "quantities": [{"quantity": "the share of its energy that the projectile takes away, in %", "methods_and_checks": ["Each value is from one trajectory of a neutral atom into a slab at rest, by Born–Oppenheimer dynamics in VASP in the functional that is named. It hasn't been checked against measurements. The periodic cells are small, which can change what leaves and the damage. Such cells were tested against much larger ones with Ar, on a learned potential. Where either cell lost an atom off its top, both lost as many in about 70%. The counts of broken bonds differed by 28% of their mean. Bonds are judged by distance."], "members": [{"member": "a point 0.1 Å from the highest Si atom", "note": "In r²SCAN: The Cl stays, and once relaxed lies 1.4 Å above the host's top, bonded to 1 Si (2.04 Å). Nothing leaves within 334 fs. Once relaxed, atoms of the slab that have moved by over 1 Å: 2 Si and 5 F (the deepest began 2.4 Å beneath the host's top), of which 3 took a like atom's place. The furthest move is 3.14 Å. Bonds between its remaining atoms that are broken: 3 Si–Si and 2 Si–F. New ones: 3 Si–Si and 2 Si–F (1.60 to 2.49 Å).", "r²SCAN": 0.0}, {"member": "point 1 of an evenly scattered sequence", "note": "In r²SCAN: The Cl stays, and once relaxed lies 0.5 Å above the host's top, bonded to 1 Si (2.06 Å). Nothing leaves within 491 fs. Once relaxed, atoms of the slab that have moved by over 1 Å: 5 F (the deepest began 0.8 Å beneath the host's top). The furthest move is 4.23 Å. Bonds between its remaining atoms that are broken: 2 Si–F and 1 Si–Si. New ones: 2 Si–F and 1 Si–Si (1.63 to 2.43 Å).", "r²SCAN": 0.0}]}, {"quantity": "the projectile's greatest depth beneath the host's highest atom, in Å", "methods_and_checks": ["Each value is from one trajectory of a neutral atom into a slab at rest, by Born–Oppenheimer dynamics in VASP in the functional that is named. It hasn't been checked against measurements."], "members": [{"member": "a point 0.1 Å from the highest Si atom", "r²SCAN": -1.09}, {"member": "point 1 of an evenly scattered sequence", "r²SCAN": -0.25}]}, {"quantity": "the greatest kinetic energy of any of the slab's atoms, in eV", "methods_and_checks": ["Each value is from one trajectory of a neutral atom into a slab at rest, by Born–Oppenheimer dynamics in VASP in the functional that is named. It hasn't been checked against measurements."], "members": [{"member": "a point 0.1 Å from the highest Si atom", "r²SCAN": 9.75}, {"member": "point 1 of an evenly scattered sequence", "r²SCAN": 7.59}]}, {"quantity": "the potential energy at the step with the greatest force on the projectile, in eV", "methods_and_checks": ["Single points in VASP on structures from one r²SCAN trajectory for each member, counted from the slab at rest and the projectile far away. All the methods share those structures, and what an impact leaves is partly chance, so their agreement doesn't make a jump between members a trend. No such energy has been checked against a measurement."], "members": [{"member": "a point 0.1 Å from the highest Si atom", "r²SCAN": 13.07, "r²SCAN+rVV10": 12.93, "PBEsol": 12.18, "RPBE": 13.43}, {"member": "point 1 of an evenly scattered sequence", "r²SCAN": 9.31, "r²SCAN+rVV10": 9.17, "PBEsol": 8.6, "RPBE": 9.66}], "agreement": {"margin": 0.2, "all methods": {"on_each_member's_sign": {"agree": 2, "disagree": 0}, "on_each_pair's_order": {"agree": 1, "disagree": 0}}, "r²SCAN+rVV10 against r²SCAN": {"on_each_member's_sign": {"agree": 2, "disagree": 0}, "on_each_pair's_order": {"agree": 1, "disagree": 0}, "mean_difference": -0.14, "mean_absolute_difference_as_percent_of_the_mean_size": 1.3, "mean_absolute_difference_in_changes_between_members_as_percent_of_their_mean_size": 0.0}, "PBEsol against r²SCAN": {"on_each_member's_sign": {"agree": 2, "disagree": 0}, "on_each_pair's_order": {"agree": 1, "disagree": 0}, "mean_difference": -0.8, "mean_absolute_difference_as_percent_of_the_mean_size": 7.1, "mean_absolute_difference_in_changes_between_members_as_percent_of_their_mean_size": 4.8}, "RPBE against r²SCAN": {"on_each_member's_sign": {"agree": 2, "disagree": 0}, "on_each_pair's_order": {"agree": 1, "disagree": 0}, "mean_difference": 0.355, "mean_absolute_difference_as_percent_of_the_mean_size": 3.2, "mean_absolute_difference_in_changes_between_members_as_percent_of_their_mean_size": 0.3}}}, {"quantity": "the lasting energy of the relaxed slab and of all that left it, in eV", "methods_and_checks": ["Single points in VASP on structures from one r²SCAN trajectory for each member, counted from the slab at rest and the projectile far away. All the methods share those structures, and what an impact leaves is partly chance, so their agreement doesn't make a jump between members a trend. No such energy has been checked against a measurement. The periodic cells are small, which can change what leaves and the damage. Such cells were tested against much larger ones with Ar, on a learned potential. Where either cell lost an atom off its top, both lost as many in about 70%. The counts of broken bonds differed by 28% of their mean. Bonds are judged by distance."], "members": [{"member": "a point 0.1 Å from the highest Si atom", "note": "One k-point couples the damage to its periodic images, so each method's value includes +0.06 eV, by which a shifted 2×2 mesh changes r²SCAN's on the same structures.", "r²SCAN": 0.23, "r²SCAN+rVV10": 0.02, "PBEsol": -0.3, "RPBE": 0.82}, {"member": "point 1 of an evenly scattered sequence", "note": "One k-point couples the damage to its periodic images, so each method's value includes +0.19 eV, by which a shifted 2×2 mesh changes r²SCAN's on the same structures.", "r²SCAN": 0.13, "r²SCAN+rVV10": -0.08, "PBEsol": -0.32, "RPBE": 0.73}], "agreement": {"margin": 0.3, "all methods": {"on_each_member's_sign": {"agree": 0, "disagree": 1, "too_close_to_tell": 1}, "on_each_pair's_order": {"agree": 0, "disagree": 0, "too_close_to_tell": 1}}, "r²SCAN+rVV10 against r²SCAN": {"on_each_member's_sign": {"agree": 0, "disagree": 0, "too_close_to_tell": 2}, "on_each_pair's_order": {"agree": 0, "disagree": 0, "too_close_to_tell": 1}, "mean_difference": -0.21, "mean_absolute_difference_as_percent_of_the_mean_size": null, "mean_absolute_difference_in_changes_between_members_as_percent_of_their_mean_size": null}, "PBEsol against r²SCAN": {"on_each_member's_sign": {"agree": 0, "disagree": 0, "too_close_to_tell": 2}, "on_each_pair's_order": {"agree": 0, "disagree": 0, "too_close_to_tell": 1}, "mean_difference": -0.49, "mean_absolute_difference_as_percent_of_the_mean_size": null, "mean_absolute_difference_in_changes_between_members_as_percent_of_their_mean_size": null}, "RPBE against r²SCAN": {"on_each_member's_sign": {"agree": 0, "disagree": 0, "too_close_to_tell": 2}, "on_each_pair's_order": {"agree": 0, "disagree": 0, "too_close_to_tell": 1}, "mean_difference": 0.595, "mean_absolute_difference_as_percent_of_the_mean_size": null, "mean_absolute_difference_in_changes_between_members_as_percent_of_their_mean_size": null}}}]}